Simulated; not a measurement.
{"formula": "CoFeV4O12", "space_group": "P1", "property": "magnetic ordering temperature, exchange couplings and magnons", "method": {"name": "r²SCAN+U (U = 2.3 eV on Co, 2.5 eV on Fe and 1 eV on V) fit to collinear orders' energies, with a classical Monte Carlo", "program": "The DFT code and UppASD 6.0.2", "known_error": "On oxides and fluorides with a U it was mostly too low, and came within a quarter of the measured ordering temperature for 7 of 9 in our first test but only 1 of 11 in a second, where it gave 0.1 to 2 times the measured one, and it was far too high for a ferromagnetic iodide."}, "notes": ["These values belong to the calculated collinear order, which may well not be the real one, and another order would have others.", "The couplings are from the energies of collinear orders, with the relaxed crystal held. 23 runs were made, in cells of up to 36 atoms. The k-meshes have 18 to 36 points.", "The Curie–Weiss temperature is much rougher than an ordering temperature, and can have the wrong sign where couplings compete.", "A coupling's neighbours are the number of such pairs that an atom of its first site has, on average.", "With a U the couplings and magnons may still be too strong. Classical spins order too low, which can hide that in the temperature.", "The remaining notes are on the crystal's structure and ground state.", "In our tests on oxides, the gap in r²SCAN with a U missed measured ones by 0.5 eV on average, and was about as often too wide as too narrow.", "r²SCAN+U can choose the wrong magnetic order, or give one to a crystal that really has none.", "With a U, an order of the d orbitals can distort a crystal far more than it really does."], "caution": "Some of these results are doubtful; see the notes after them.", "structure": {"cell": {"a": 5.796, "b": 6.7, "c": 6.727, "alpha": 84.06, "beta": 74.82, "gamma": 74.68}, "sites": [["Co", "1a", 0, 0, 0], ["Fe", "1a", 0.5003, 0.83, 0.1713], ["V", "1a", 0.0098, 0.5256, 0.8788], ["V", "1a", 0.4928, 0.3009, 0.2959], ["V", "1a", 0.5076, 0.708, 0.6994], ["V", "1a", 0.992, 0.1189, 0.4756], ["O", "1a", 0.0297, 0.2962, 0.9973], ["O", "1a", 0.1027, 0.951, 0.2836], ["O", "1a", 0.1973, 0.2813, 0.4395], ["O", "1a", 0.3052, 0.5446, 0.7326], ["O", "1a", 0.3907, 0.8798, 0.8894], ["O", "1a", 0.4723, 0.5317, 0.1805], ["O", "1a", 0.5294, 0.8239, 0.4699], ["O", "1a", 0.6106, 0.1106, 0.1239], ["O", "1a", 0.6951, 0.266, 0.459], ["O", "1a", 0.8032, 0.5608, 0.7187], ["O", "1a", 0.8967, 0.7175, 0.0474], ["O", "1a", 0.9759, 0.9993, 0.7034]], "relaxed_in": "r²SCAN+U (U = 2.3 eV on Co, 2.5 eV on Fe and 1 eV on V)", "starting_structure": "a calculated one from the Materials Project"}, "values": {"curie_temperature_K": 3.4, "mean_field_temperature_K": 11, "curie_weiss_temperature_K": 9.8, "model_keeps_the_order": true, "magnon_bandwidth_meV": 3.8, "spin_wave_stiffness_meV_Å2": 1.6, "exchange_stiffness_pJ_per_m": 0.02, "mean_spins_with_what_they_induce_μB": {"Co": 3.0, "Fe": 4.0}, "chief_couplings": [{"pair": "Co–Fe", "distance_Å": 3.28, "neighbours": 1, "J_meV": 1.7}, {"pair": "Co–Fe", "distance_Å": 3.28, "neighbours": 1, "J_meV": 1.08}, {"pair": "Co–Fe", "distance_Å": 5.65, "neighbours": 1, "J_meV": -0.07}, {"pair": "Co–Fe", "distance_Å": 7.23, "neighbours": 1, "J_meV": -0.06}, {"pair": "Fe–Fe", "distance_Å": 5.8, "neighbours": 2, "J_meV": -0.15}, {"pair": "Fe–Fe", "distance_Å": 6.73, "neighbours": 2, "J_meV": -0.08}, {"pair": "Co–Co", "distance_Å": 6.7, "neighbours": 2, "J_meV": 0.15}, {"pair": "Co–Co", "distance_Å": 6.73, "neighbours": 2, "J_meV": 0.23}]}, "ground_state": {"method": "r²SCAN+U", "program": "dft", "energy_above_hull_meV_per_atom": 11, "magnetic_order": "ferromagnetic", "kind_of_order_is_decided_in_this_method": false}, "notes_on_the_results": {"notes": ["They are fitted to E = −Σ J e·e over pairs of unit vectors, so a positive J favours parallel spins. There are 12 couplings, out to 7.2 Å, which take in those of longer bonds. Of the couplings, 4 are too small to tell from none, and taken as none. The fit misses the energies by 0.03 meV per spin, where those energies span 3.1 meV per spin. With only 7 of the couplings it misses by 0.07, so the others may be standing in for something else, and the results are rough.", "All of one atom's couplings add up to: Co +3.40, Fe +2.20 meV.", "In the model this order is stable against every small turn, so no spiral, canting or other order lies lower.", "The magnons are from linear spin-wave theory without anisotropy. Their stiffness is the geometric mean of three principal values that run from 0.81 to 4.7 meV Å².", "With the same couplings, quantum spins that all had one S would have mean-field and Curie–Weiss temperatures (S + 1)/S times as large as these classical ones. But the model's moments differ in size, and if the real spins do too, no such factor holds.", "The remaining notes are on the crystal's structure and ground state.", "The crystal's structure is within 0.1 Å of space group C2.", "The crystal's relaxation began in space group C2 with 18 atoms in the primitive cell, and didn't keep that symmetry.", "The magnetic order is undecided, since the lowest states are too close to rank with confidence.", "The gap depends on the order: in r²SCAN+U and on the same k-points, another state, with opposed spins and no net moment, has a gap that is 0.05 eV wider."]}, "run_times": {"this_property": ["r²SCAN+U single point, 23 runs (spin-polarised): from 20 s (18 atoms, 36 k-points) to 2.0 min (36 atoms, 24 k-points) on 16 vCPUs (AMD EPYC), summing to 23 min.", "UppASD, classical Heisenberg Monte Carlo temperature scan with the model's ground state and spin waves (2 spins and 8 couplings per cell, supercells of some thousands of spins): 24 s on 16 vCPUs (AMD EPYC).", "Together these used 6.4 vCPU-hours."]}}